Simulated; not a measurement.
{"formula": "TlHg2AlCl4", "space_group": "P1", "property": "relaxed structure and formation energy", "method": {"name": "r²SCAN+rVV10", "program": "our DFT code"}, "notes": ["DFT took every step of the relaxation. No distortion of lower symmetry was looked for, except any that an order of spins or orbitals brings, so the crystal may be unstable against one.", "The values with spin–orbit coupling rest on a further run, with no atom moved. All the others leave it out. In our tests on six compounds, our DFT code and VASP differed by 0.01 eV per atom on average in the coupling's effect on the formation energy.", "The hull is built from a list of measured and predicted phases of these elements, in the same method. Most of those were relaxed by a learned potential and then loosely by DFT, which in a few left the potential's cell as it was.", "Without spin–orbit coupling, which lowers free atoms of Tl, Pb, Bi and Po, the cohesive energy is too high.", "A label such as Hg1 counts that element's sites, in the structure's order.", "Our list of phases has no other structure of this formula, so none was compared.", "Without spin–orbit coupling, the gap in r²SCAN+rVV10 of a halide of Tl or Pb is typically about 10% too narrow.", "With spin–orbit coupling a gap in r²SCAN+rVV10 is usually too narrow, so it needn't be nearer the real one than the gap without."], "caution": "Some of these results are doubtful; see the notes after them.", "values": {"formation_energy_eV_per_atom": -1.205, "energy_above_hull_meV_per_atom": 74, "cohesive_energy_eV_per_atom": 2.81, "band_gap_eV": 1.97, "gap_is_direct": false, "least_direct_gap_eV": 2.34, "density_g_per_cm3": 5.66, "volume_Å3_per_atom": 28.42, "magnetic_order": "none", "formation_energy_with_spin_orbit_eV_per_atom": -1.166, "band_gap_with_spin_orbit_eV": 1.7, "least_direct_gap_with_spin_orbit_eV": 2.03, "dimensions_of_bonding": 3, "is_polar": true, "nearest_neighbours_Å": {"Al–Cl": 2.13, "Hg–Hg": 3.14, "Tl–Hg": 3.2}, "neighbours": {"Tl": "2 Hg at 3.20 and 3.24 Å and 4 Cl (1 at 3.29, 1 at 3.31 and 2 at 3.37 Å) [TlCl₄, with angles of 65 to 167°; 1 more Cl at 3.49 Å]", "Hg1 and Hg2": "2 Hg at 3.14 to 3.21 Å and 1 Tl at 3.20 to 3.24 Å", "Al": "4 Cl (1 at 2.13, 2 at 2.15 and 1 at 2.16 Å) [AlCl₄ tetrahedron, angles 106 to 113°]", "Cl1": "1 Al at 2.16 Å and 2 Tl at 3.31 and 3.37 Å", "Cl2 and Cl4": "1 Al at 2.15 Å and 1 Tl at 3.29 to 3.37 Å (Al–Cl–Tl 96°)", "Cl3": "1 Al at 2.13 Å"}, "lowest_mixture_of_other_formulas": [{"formula": "TlAlCl4", "space_group": "P2_1/c", "share_of_atoms": 0.75, "formation_energy_eV_per_atom": -1.705, "structure_is_by_analogy": true}, {"formula": "Hg", "share_of_atoms": 0.25}], "energy_above_that_mixture_meV_per_atom": 74}, "structure": {"cell": {"a": 5.91, "b": 6.507, "c": 6.348, "alpha": 96.42, "beta": 95.95, "gamma": 108.6}, "sites": [["Tl", "1a", 0, 0, 0], ["Hg", "1a", 0.3062, 0.509, 0.1478], ["Hg", "1a", 0.8594, 0.6277, 0.3089], ["Al", "1a", 0.4838, 0.1145, 0.5719], ["Cl", "1a", 0.5595, 0.0733, 0.2469], ["Cl", "1a", 0.449, -0.1825, 0.7024], ["Cl", "1a", 0.7521, 0.3849, 0.7746], ["Cl", "1a", 1.1479, 0.1777, 0.5518]], "relaxed_in": "r²SCAN+rVV10", "before_relaxation": {"source": "a calculated one from the Alexandria database", "space_group": "P1", "cell": {"a": 6.327, "b": 6.872, "c": 7.451, "alpha": 98.18, "beta": 99.5, "gamma": 109.98}, "sites": [["Tl", "1a", 0, 0, 0], ["Hg", "1a", 0.1612, 0.4888, 0.2465], ["Hg", "1a", 0.7181, 0.6578, 0.2463], ["Al", "1a", 0.6278, 0.2395, 0.6619], ["Cl", "1a", 0.4008, 0.0535, 0.3992], ["Cl", "1a", 0.5207, 0.0931, 0.8899], ["Cl", "1a", 0.629, 0.5568, 0.7028], ["Cl", "1a", 0.9723, 0.245, 0.6668]]}}, "notes_on_the_results": {"notes": ["The crystal's relaxation moved far from the starting structure.", "Through its 4 Cl, Tl shares corners with 2 Tl (Tl–Cl–Tl 124°) and 4 Al. Through its 4 Cl, Al shares corners with 4 Tl. That count leaves out Hg.", "Started from a learned potential's guess instead, DFT relaxes the crystal into another form, which isn't clearly lower.", "The formation energy is relative to hcp Tl, solid Hg, fcc Al and Cl₂ molecules.", "No moments survive from a start with parallel spins.", "The band gap is indirect, from the zone-boundary point k = (0, 0.5, 0) to a point near k = (0.18, 0.25, 0.31). The least direct gap lies at a point near k = (0.07, 0.34, 0.26). Here k is in the reciprocal axes of the conventional cell."], "on_the_method": {"known_error": "On compounds with a large volume per atom in our tests, it missed measured formation enthalpies by 0.06 eV per atom and volumes by 1.7% on average. Its competing phases and elements may have used any of our builds. Put on one zero, their energies agreed within 0.13 meV per atom in nine of ten, but about one magnetic run in fifty ended in another state."}}, "run_times": {"relaxation_and_ground_state": ["The learned potential PET-MAD, first guess at the structure, which DFT may not use (8 atoms): 11 s on 4 vCPUs (AMD EPYC).", "Our DFT code, r²SCAN+rVV10 single point, 3 runs (8 atoms): from 7 s (36 k-points) to 41 s (48 k-points, spin-polarised) on 4 vCPUs, summing to 62 s.", "Our DFT code, r²SCAN+rVV10 single point (8 atoms, 192 k-points): 20 s on 16 vCPUs (Intel Xeon).", "Our DFT code, r²SCAN+rVV10 relaxation, 7 runs (8 atoms): from 7 s (36 k-points, 2 steps) to 32 s (180 k-points, 6 steps) on 16 vCPUs, summing to 2.3 min.", "Our DFT code, r²SCAN+rVV10 single point with band energies, 2 runs (8 atoms, 48 k-points): 6 s (bands at 66 k-points) and 22 s (bands at 180 k-points) on 16 vCPUs.", "Our DFT code, r²SCAN+rVV10 single point with band energies (8 atoms, 48 k-points, bands at 30 k-points): 12 s on 4 vCPUs (AMD EPYC).", "Our DFT code, r²SCAN+rVV10+SOC single point with band energies, 2 runs (8 atoms, 36 k-points): 17 s (bands at 14 k-points) and 17 s (with a search for the band edges over many further k-points) on 16 vCPUs (Intel Xeon).", "Together these used 65 vCPU-minutes."]}}